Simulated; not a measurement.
{"formula": "NiRu3Ga4", "space_group": "Pmmm", "property": "relaxed structure and formation energy", "method": {"name": "r²SCAN", "program": "dft", "known_error": "On alloys and other crystals with few anions or none in our tests, it missed measured formation enthalpies by 0.05 eV per atom and volumes by 1.5% on average. Its competing phases and elements may have used any of our builds. Put on one zero, their energies agreed within 0.13 meV per atom in nine of ten, but about one magnetic run in fifty ended in another state."}, "notes": ["A learned potential took the relaxation's first steps, and DFT finished it. No distortion of lower symmetry was looked for, except any that an order of spins or orbitals brings, so the crystal may be unstable against one.", "The hull is built from a list of measured and predicted phases of these elements, in the same method. Most of those were relaxed by a learned potential and then loosely by DFT, which in a few left the potential's cell as it was.", "In our tests the cohesive energies of 22 transition metals missed by 0.4 eV per atom on average, and a compound carries its elements' errors in proportion.", "The states at the Fermi level are averaged over about 0.1 eV.", "A label such as Ru1 counts that element's sites, in the structure's order.", "The formation energy is relative to ferromagnetic fcc Ni, hcp Ru and α-Ga.", "Our list of phases has no other structure of this formula, so none was compared."], "structure": {"cell": {"a": 3.043, "b": 4.147, "c": 8.336}, "sites": [["Ni", "1a", 0, 0, 0], ["Ru", "1c", 0, 0, 0.5], ["Ru", "2r", 0, 0.5, 0.238], ["Ga", "1f", 0.5, 0.5, 0], ["Ga", "1h", 0.5, 0.5, 0.5], ["Ga", "2s", 0.5, 0, 0.2491]], "relaxed_in": "r²SCAN", "before_relaxation": {"source": "a calculated one from the Alexandria database", "space_group": "Pmmm", "cell": {"a": 3.083, "b": 4.184, "c": 8.448}, "sites": [["Ni", "1a", 0, 0, 0], ["Ru", "1c", 0, 0, 0.5], ["Ru", "2r", 0, 0.5, 0.2374], ["Ga", "1f", 0.5, 0.5, 0], ["Ga", "1h", 0.5, 0.5, 0.5], ["Ga", "2s", 0.5, 0, 0.2496]]}}, "values": {"formation_energy_eV_per_atom": -0.385, "energy_above_hull_meV_per_atom": 3, "cohesive_energy_eV_per_atom": 4.75, "band_gap_eV": 0.0, "states_at_fermi_level_per_eV_per_atom": 0.34, "unenhanced_sommerfeld_coefficient_mJ_per_K2_per_mol_of_atoms": 0.81, "density_g_per_cm3": 10.12, "volume_Å3_per_atom": 13.15, "magnetic_order": "none", "dimensions_of_bonding": 3, "is_polar": false, "nearest_neighbours_Å": {"Ru–Ga": 2.5, "Ni–Ga": 2.57}, "neighbours": {"Ni": "8 Ga at 2.57 Å and 4 Ru at 2.87 Å", "Ru1": "8 Ga (4 at 2.57 and 4 at 2.59 Å) and 6 Ru (4 at 3.01 and 2 at 3.04 Å)", "Ru2": "8 Ga (2 at 2.50, 4 at 2.57 and 2 at 2.66 Å), 2 Ni at 2.87 Å and 4 Ru (2 at 3.01 and 2 at 3.04 Å)", "Ga1": "4 Ru at 2.50 Å, 4 Ni at 2.57 Å and 4 Ga at 2.93 Å", "Ga2": "8 Ru (4 at 2.57 and 4 at 2.66 Å) and 6 Ga (4 at 2.94 and 2 at 3.04 Å)", "Ga3": "6 Ru (4 at 2.57 and 2 at 2.59 Å), 2 Ni at 2.57 Å and 4 Ga (2 at 2.93 and 2 at 2.94 Å)"}, "shortest_distances_of_other_pairs_Å": {"Ni–Ni": 3.04}, "lowest_mixture_of_other_formulas": [{"formula": "NiRu2Ga3", "space_group": "Cmmm", "share_of_atoms": 0.75, "formation_energy_eV_per_atom": -0.408, "structure_is_by_analogy": true}, {"formula": "RuGa2", "space_group": "Fddd", "share_of_atoms": 0.188, "formation_energy_eV_per_atom": -0.439, "structure_is_from": "the Materials Project"}, {"formula": "Ru", "share_of_atoms": 0.062}], "energy_above_that_mixture_meV_per_atom": 3}, "notes_on_the_results": {"notes": ["The relaxed crystal is itself among the listed phases, one from Alexandria.", "No lower state came from starting with parallel spins."]}, "run_times": {"relaxation_and_ground_state": ["The learned potential PET-OMat, first guess at the structure, which DFT may not use (8 atoms): 9 s on 4 vCPUs (Intel Xeon).", "r²SCAN single point, 5 runs (8 atoms): from 5 s (288 k-points, light settings) to 24 s (800 k-points) on 4 vCPUs, summing to 80 s.", "r²SCAN relaxation (8 atoms, 378 k-points, 6 steps): 16 s on 4 vCPUs (AMD EPYC 9R45).", "r²SCAN single point with band energies (8 atoms, 420 k-points, bands at 353 k-points): 26 s on 4 vCPUs (AMD EPYC).", "Together these used 8.7 vCPU-minutes."]}}